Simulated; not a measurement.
{"material": "amorphous Al₂O₃", "defect": "Sn in place of Al", "method": "These results are calculated by density functional theory, in the hybrid HSE06 unless a key names another functional. The film is modelled by 6 periodic cells, with no surface, which were chosen from 8 for a low energy and a wide gap. First the learned potential PET-MAD-S 1.6 quenched them from the melt at about 60 K/ps, with springs to keep hot anions from pairing. r²SCAN then aged each by keeping whichever of over 100 local disturbances lowered it, and r²SCAN+rVV10 relaxed it to zero stress. Plain r²SCAN then relaxed its atoms once more. Each site is a random Al atom of a cell. The film only relaxes about the defect, and isn't melted or annealed with it, so an impurity that was there during growth may be bonded otherwise. Our plane-wave PAW DFT code relaxed each charge at fixed volume and spin, first in r²SCAN (500 eV) from distorted starts and from the neighbouring charges' structures, and then in HSE06 (450 eV) from the best of those, at the k-point (¼, ¼, ¼), with Γ too for the band edges. Spin–orbit coupling and zero-point motion are left out. Charged cells have Kumagai and Oba's correction, and vertical levels that of Gake et al., both in our own code, with the film's dielectric constants from perturbation theory in r²SCAN, at Γ in one to three of its cells.", "known_error": "In our tests, mostly on vacancies, H and main-group guests in oxides and nitrides, a site's thermodynamic level in HSE06 moved by 0.05 eV in VASP at the same structures (root mean square), by 0.2 in a cell four times as large, and by 0.2 with 60% more starts, which moved a mean of six sites by 0.1. Most hardly moved, and a few by 1 eV or more. Those starts moved HSE06's vertical levels by 0.4 eV, and formation energies in both HSE06 and r²SCAN by 0.2, apart from two sites in Si₃N₄. Where we compared them, HSE06's gaps of such cells lay from about 1.5 eV under measured ones (SiO₂ and AlN) to about 1 over (Nb₂O₅), so whether a level near an edge is in a real film's gap isn't settled.", "check_against_measurements": "In HSE06, eleven vertical levels in amorphous oxides were 0.9 eV from measured absorption, photoemission and detrapping energies (root mean square), which misses our bar of 0.6, though an absorption also has the attraction that these leave out. The error in a change was 1.2 eV, against 2.1 for predicting none. HSE06's thermodynamic levels in two silicate glasses failed against redox potentials in melts: under 80% of pairs were in order, and changes were worse than predicting none. A melt compensates each charge and these cells don't, and the errors follow the defect's charge, by about 1 eV for each unit.", "definitions": "A level is the Fermi level at which two relaxed charges are equal in energy, whatever barrier lies between them. A vertical level keeps the atoms of its first charge, and has no attraction between electron and hole. Each method's edges are its own highest filled and lowest empty levels of the same cell with nothing added. They can be tail states, and they and the film's own traps can lie on the miscoordinated atoms that a fast quench leaves. U is the level at which a charge gains an electron less that at which it loses one. It is given only at sites where every carrier is on or beside the defect, and the spin on the Sn changes in both steps with no bond between anions made or broken, so its mean needn't be the difference of the mean levels. A carrier counts as spread if under about half of it lies in a sphere of 15 atoms' volume. So small a cell can't hold a shallow, hydrogen-like state. A state with no unpaired electron is spin-restricted. Each method has its own state of each charge, which is the lowest that it found, except that one with a spread carrier has to be 0.7 eV lower to count, and one with a carrier trapped elsewhere 0.5 eV. Charges that weren't tried can be lower, as the film itself can trap further carriers. A bond is any contact within 0.45 Å of the covalent radii's sum that no third atom bridges at over 80°. Formation energies have the Fermi level at the method's own valence edge, and exchange atoms with grey Sn and fcc Al. They leave out what the glass itself gained, where undoing the defect shows a gain. If the Sn held all the change, its formal valence would be the charge plus 3.", "charges_tried": ["+1", "0", "−1"], "sites": 6, "levels": [{"charges": "+1/0", "above_valence_edge_in_hse06_ev": {"mean": 3.47, "standard_deviation": 0.42, "sites": 6}, "below_conduction_edge_in_hse06_ev": {"mean": 2.0, "standard_deviation": 0.48, "sites": 6}, "above_valence_edge_by_site_in_hse06_ev": [3.6, 2.81, 3.28, 4.02, 3.34, 3.74], "above_valence_edge_in_r2scan_ev": {"mean": 2.52, "standard_deviation": 0.41, "sites": 6}}, {"charges": "0/−1", "above_valence_edge_in_hse06_ev": {"mean": 3.02, "standard_deviation": 0.31, "sites": 6}, "below_conduction_edge_in_hse06_ev": {"mean": 2.44, "standard_deviation": 0.3, "sites": 6}, "above_valence_edge_by_site_in_hse06_ev": [3.54, 2.96, 2.7, 2.73, 3.13, 3.05], "above_valence_edge_in_r2scan_ev": {"mean": 2.19, "standard_deviation": 0.3, "sites": 6}}, {"charges": "+1/−1", "above_valence_edge_in_hse06_ev": {"mean": 3.24, "standard_deviation": 0.26, "sites": 6}, "below_conduction_edge_in_hse06_ev": {"mean": 2.22, "standard_deviation": 0.31, "sites": 6}, "above_valence_edge_by_site_in_hse06_ev": [3.57, 2.89, 2.99, 3.38, 3.24, 3.39], "above_valence_edge_in_r2scan_ev": {"mean": 2.36, "standard_deviation": 0.26, "sites": 6}}], "vertical_levels": [{"from_charge": "+1", "to_charge": "0", "above_valence_edge_in_hse06_ev": {"mean": 5.16, "standard_deviation": 0.33, "sites": 6}, "below_conduction_edge_in_hse06_ev": {"mean": 0.31, "standard_deviation": 0.32, "sites": 6}, "above_valence_edge_by_site_in_hse06_ev": [5.53, 4.66, 5.29, 5.38, 4.87, 5.2]}, {"from_charge": "0", "to_charge": "+1", "above_valence_edge_in_hse06_ev": {"mean": 1.71, "standard_deviation": 0.41, "sites": 6}, "below_conduction_edge_in_hse06_ev": {"mean": 3.75, "standard_deviation": 0.51, "sites": 6}, "above_valence_edge_by_site_in_hse06_ev": [1.62, 1.09, 1.49, 2.23, 1.78, 2.03]}, {"from_charge": "0", "to_charge": "−1", "above_valence_edge_in_hse06_ev": {"mean": 5.03, "standard_deviation": 0.28, "sites": 6}, "below_conduction_edge_in_hse06_ev": {"mean": 0.44, "standard_deviation": 0.37, "sites": 6}, "above_valence_edge_by_site_in_hse06_ev": [5.07, 4.64, 4.79, 5.41, 5.02, 5.22]}, {"from_charge": "−1", "to_charge": "0", "above_valence_edge_in_hse06_ev": {"mean": 1.2, "standard_deviation": 0.45, "sites": 6}, "below_conduction_edge_in_hse06_ev": {"mean": 4.27, "standard_deviation": 0.36, "sites": 6}, "above_valence_edge_by_site_in_hse06_ev": [2.01, 1.37, 0.76, 1.09, 1.01, 0.94]}], "u_by_charge_in_hse06_ev": {"0": {"mean": -0.45, "standard_deviation": 0.52, "sites": 6}}, "states_in_hse06": [{"charge": "+1", "sites_where_it_is_the_lowest_of_the_charges_tried_somewhere_in_the_gap": 6, "sites_by_unpaired_electrons": {"0": 6}, "bonds_of_the_added_Sn": {"O": {"mean_number": 4.7, "mean_length_angstrom": 2.0}}, "formation_energy_in_r2scan_ev": {"mean": 3.04, "standard_deviation": 0.22, "sites": 6}}, {"charge": "0", "sites_by_where_its_carriers_lie": {"on or beside the defect": 6}, "sites_where_it_is_the_lowest_of_the_charges_tried_somewhere_in_the_gap": 1, "sites_by_unpaired_electrons": {"1": 6}, "sites_by_element_with_most_spin": {"Sn": 6}, "spin_on_the_added_Sn_where_the_state_has_unpaired_electrons": {"mean": 0.42, "standard_deviation": 0.04, "sites": 6}, "bonds_of_the_added_Sn": {"O": {"mean_number": 4.2, "mean_length_angstrom": 2.08}}, "formation_energy_in_r2scan_ev": {"mean": 5.56, "standard_deviation": 0.55, "sites": 6}}, {"charge": "−1", "sites_by_where_its_carriers_lie": {"on or beside the defect": 6}, "sites_where_it_is_the_lowest_of_the_charges_tried_somewhere_in_the_gap": 6, "sites_by_unpaired_electrons": {"0": 6}, "bonds_of_the_added_Sn": {"O": {"mean_number": 3.5, "mean_length_angstrom": 2.15}, "Al": {"mean_number": 0.5, "mean_length_angstrom": 2.79}}, "formation_energy_in_r2scan_ev": {"mean": 7.75, "standard_deviation": 0.66, "sites": 6}}], "film": {"cells": 6, "atoms_in_a_cell": {"Al": 44, "O": 66}, "atoms_of_all_its_cells_by_number_of_bonds_in_r2scan": {"Al": {"4": 123, "5": 122, "6": 19}, "O": {"2": 13, "3": 342, "4": 41}}, "density_in_r2scan_rvv10_g_per_cm3": 3.18, "static_dielectric_constant_in_r2scan": 7.95, "electronic_dielectric_constant_in_r2scan": 2.79, "gap_in_hse06_ev": 5.46, "gap_in_r2scan_ev": 4.36, "cells_found_to_trap_one_hole_stably_with_nothing_added_in_hse06": "6 of 6", "level_of_that_hole_above_valence_edge_in_hse06_ev": {"mean": 0.62, "standard_deviation": 0.25, "sites": 6}, "cells_found_to_trap_one_electron_stably_with_nothing_added_in_hse06": "0 of 6"}, "run_times": ["a batch of r²SCAN relaxations in our DFT code, 78 runs (110 atoms): 11 to 539 s each on 16 vCPUs (AMD EPYC, Intel Xeon).", "a batch of r²SCAN single points in our DFT code, 6 runs (110 atoms): 9 to 12 s each on 16 vCPUs (AMD EPYC).", "a batch of HSE06 relaxations in our DFT code, 31 runs (110 atoms): 46 to 334 s each on 16 vCPUs (AMD EPYC, Intel Xeon).", "a batch of HSE06 single points in our DFT code, 12 runs (110 atoms): 19 to 424 s each on 16 vCPUs (AMD EPYC)."]}